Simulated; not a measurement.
{"formula": "Ca2LaSe3", "space_group": "Immm", "property": "orbital make-up of the electronic states", "method": {"name": "r²SCAN+rVV10, with Löwdin's projections of the states", "program": "our DFT code", "known_error": "In our tests on 61 crystals, our DFT code and VASP agreed within 0.05 eV on a centre and 1 point on a share nine times in ten, but another choice of orbitals often changes a share by 10 to 60% of itself, and typically moves a centre by 0.1 eV, or by 0.3 for an early metal's d and 0.7 for a metal's p."}, "notes": ["Our DFT code projects the states on free atoms' orbitals, made orthogonal by Löwdin's method, and our own script averages over energy, so counts and shares are approximate.", "A shell's centre is the mean energy of the middle 80% of its filled states, over all its element's atoms, and its marks are the means around their 10% and 90% points. Its count includes its share of the bonds, so a formally empty shell has one too.", "Energies are from the Fermi level, and states are counted down to −12 eV, or −17 for La 5d and Se 4p. A shell may have gaps between its marks, so its centre is a mean and needn't be a level. Weight in a distant band can pull a mark far out, and the centre too.", "Densities of states are of both spins, and are converged to about 5%, except beside narrow peaks and in dips. Those at the Fermi level are averaged over about 0.1 eV, so beside a steep edge they take in its tail.", "The rest of the states lies in shells that aren't named, such as most elements' outer s, or in no orbital, as between the atoms. Most metals' empty p shells aren't projected on, so their neighbours' counts and shares take in part of that weight.", "The empty d shell of Ca is projected on for the shares, and not for the counts.", "The d shells of Ca and La are wide enough to take in part of the neighbours' states, so their weight in the filled states and at the Fermi level can be too high.", "The f shell of La is empty in the free atom, so its count is mixed in from other states, and its weight in the filled states and at the Fermi level depends much on the projection.", "These states are calculated without spin–orbit coupling, which would split Se 4p."], "values": {"filled_shells": {"La 5d": {"electrons_per_atom": 2.2, "centre_eV": null, "lower_mark_eV": null, "upper_mark_eV": -0.2}, "La 4f": {"electrons_per_atom": 0.2, "centre_eV": -3.32, "lower_mark_eV": -4.8, "upper_mark_eV": -0.2}, "Se 4p": {"electrons_per_atom": 5.0, "centre_eV": -4.35, "lower_mark_eV": -5.4, "upper_mark_eV": -3.6}}, "states_at_the_fermi_level_per_eV_per_atom": 0.34, "mean_states_per_eV_per_atom_in_ranges_from_the_fermi_level": {"−1.5 to 0 eV": 0.11, "−0.3 to 0 eV": 0.28, "0 to 0.3 eV": 0.39, "0 to 1.5 eV": 1.41}, "shares_at_the_fermi_level_percent": {"La 5d": 53, "Ca 3d": 29, "Se 4p": 7, "La 4f": 6, "the rest": 5}, "states_at_the_fermi_level_per_eV_per_atom_of_its_element": {"Ca 3d": 0.29, "La 5d": 1.07, "La 4f": 0.12, "Se 4p": 0.045}}, "structure": {"cell": {"a": 4.194, "b": 5.978, "c": 12.703}, "sites": [["Ca", "4i", 0, 0, 0.3334], ["La", "2a", 0, 0, 0], ["Se", "2d", 0.5, 0, 0.5], ["Se", "4j", 0.5, 0, 0.1727]], "relaxed_in": "r²SCAN+rVV10", "starting_structure": "a calculated one from the Alexandria database"}, "ground_state": {"method": "r²SCAN+rVV10", "program": "our DFT code", "energy_above_hull_meV_per_atom": 53, "magnetic_order": "none"}, "notes_on_the_results": {"notes": ["Part of La 5d lies far down, among the s bands, which pull its lower mark down to −11.0 eV, and can pull its centre too, which comes out at −3.91 eV, so neither is given as a value.", "Within 1.5 eV of the Fermi level the density of states, per eV and atom and averaged over about 0.1 eV, is highest (4.83) at +1.40 eV. Unaveraged, it is under 0.002, as in a gap or a very light band, from about −2.98 to −0.98 eV."]}, "run_times": {"this_property": ["Our DFT code, r²SCAN+rVV10 single point with density of states, 2 runs (6 atoms, 9×9×9 k-mesh, 17×17×17 k-mesh for the density of states): 47 to 55 s each on 16 vCPUs (Intel Xeon).", "Of these, the runs added for the analysis of the shells (methods run: r²SCAN+rVV10) used 15 vCPU-minutes.", "Of these, the runs added for the analysis of the Fermi level (methods run: r²SCAN+rVV10) used 13 vCPU-minutes.", "A calculation may also rest on runs that weren't added for it."]}}